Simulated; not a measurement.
{"formula": "Hf2ZrGeO8", "space_group": "I-42m", "property": "Raman spectrum", "method": {"name": "harmonic modes at Γ, from force constants, Born charges and Raman tensors by perturbation theory in r²SCAN, with Placzek's formula for a powder's areas at 532 nm and 300 K, off resonance", "program": "The DFT code, with our own scripts for the modes, their symmetries and their areas", "known_error": "In our tests on 40 insulators, half of 110 measured Raman lines were met within 1.4%, and nine in ten within 7%; the line of largest area was the one that is measured strongest in 8 of 10 crystals (whose spectra we took from memory), and no efficiency was set against a measured one."}, "notes": ["Strongest means of largest area. Widths aren't calculated, and a narrow line may stand taller.", "Only a few kinds of bond are examined in naming a mode's motion, so it may also stretch others.", "Stability away from Γ wasn't calculated.", "The values leave out spin–orbit coupling.", "The remaining notes are on the crystal's structure and ground state.", "The gap in r²SCAN is typically 20 to 30% too narrow, by our tests."], "structure": {"cell": {"a": 4.993, "c": 10.47}, "sites": [["Hf", "4d", 0, 0.5, 0.25], ["Zr", "2a", 0, 0, 0], ["Ge", "2b", 0, 0, 0.5], ["O", "8i", 0.1974, 0.1974, 0.1604], ["O", "8i", 0.2137, 0.2137, 0.4108]], "relaxed_in": "r²SCAN", "starting_structure": "a calculated one, made by putting other elements into a structure from the Materials Project or the Crystallography Open Database and relaxing it with the learned potential PET-OMat"}, "values": {"lines_allowed_by_symmetry": 22, "strongest_line_cm-1": 341, "strongest_line_percent_of_area": 22, "strongest_line_efficiency_1e-9_per_cm_per_sr": 100, "total_efficiency_1e-9_per_cm_per_sr": 460, "lines": [{"frequency_cm-1": 88, "symmetry": "B1", "area_percent_of_strongest": 6, "kinetic_energy_and_motion": "Hf 91%"}, {"frequency_cm-1": 115, "symmetry": "E", "area_percent_of_strongest": "<1", "kinetic_energy_and_motion": "O 39%, Hf 37%, Zr 15%"}, {"frequency_cm-1": 190, "symmetry": "E", "area_percent_of_strongest": 6, "kinetic_energy_and_motion": "Hf 74%, O 20%"}, {"frequency_cm-1": 193, "symmetry": "B2", "area_percent_of_strongest": 1, "kinetic_energy_and_motion": "Ge 63%, Zr 20%; shifts GeO₄ groups"}, {"frequency_cm-1": 212, "symmetry": "E", "area_percent_of_strongest": 2, "kinetic_energy_and_motion": "O 44%, Hf 23%, Ge 20%"}, {"frequency_cm-1": 252, "symmetry": "B2", "area_percent_of_strongest": 9, "kinetic_energy_and_motion": "O 56%, Hf 31%"}, {"frequency_cm-1": 259, "symmetry": "E", "area_percent_of_strongest": 8, "kinetic_energy_and_motion": "Zr 52%, Ge 27%, O 21%"}, {"frequency_cm-1": 286, "symmetry": "B2", "area_percent_of_strongest": 4, "kinetic_energy_and_motion": "Zr 49%, O 41%"}, {"frequency_cm-1": 341, "symmetry": "A1", "area_percent_of_strongest": 100, "kinetic_energy_and_motion": "O 100%"}, {"frequency_cm-1": 347, "symmetry": "B1", "area_percent_of_strongest": 13, "kinetic_energy_and_motion": "O 92%; bends GeO₄ groups"}, {"frequency_cm-1": 361, "symmetry": "A1", "area_percent_of_strongest": 47, "kinetic_energy_and_motion": "O 100%"}, {"frequency_cm-1": 383, "symmetry": "E", "area_percent_of_strongest": 7, "kinetic_energy_and_motion": "O 94%; turns GeO₄ groups"}, {"frequency_cm-1": 423, "symmetry": "E", "area_percent_of_strongest": 8, "kinetic_energy_and_motion": "O 83%; bends GeO₄ groups"}, {"frequency_cm-1": 482, "symmetry": "B2", "area_percent_of_strongest": 14, "kinetic_energy_and_motion": "O 84%"}, {"frequency_cm-1": 497, "symmetry": "E", "area_percent_of_strongest": 37, "kinetic_energy_and_motion": "O 97%; stretches Hf–O"}, {"frequency_cm-1": 563, "symmetry": "B2", "area_percent_of_strongest": 35, "kinetic_energy_and_motion": "O 97%"}, {"frequency_cm-1": 566, "symmetry": "E", "area_percent_of_strongest": 57, "kinetic_energy_and_motion": "O 92%; stretches Hf–O"}, {"frequency_cm-1": 611, "symmetry": "B1", "area_percent_of_strongest": 18, "kinetic_energy_and_motion": "O 99%; stretches Hf–O"}, {"frequency_cm-1": 664, "symmetry": "A1", "area_percent_of_strongest": 7, "kinetic_energy_and_motion": "O 100%"}, {"frequency_cm-1": 727, "symmetry": "B2", "area_percent_of_strongest": 6, "kinetic_energy_and_motion": "O 91%; stretches Ge–O antisymmetrically"}, {"frequency_cm-1": 754, "symmetry": "E", "area_percent_of_strongest": 3, "kinetic_energy_and_motion": "O 90%; stretches Ge–O antisymmetrically"}, {"frequency_cm-1": 768, "symmetry": "A1", "area_percent_of_strongest": 63, "kinetic_energy_and_motion": "O 100%; stretches Ge–O symmetrically"}], "optical_modes_by_where_symmetry_allows_them": {"Raman": "4A1 + 3B1", "Raman and infrared": "6B2 + 9E", "neither Raman nor infrared": "2A2"}, "mean_electronic_permittivity": 4.61}, "ground_state": {"method": "r²SCAN", "program": "dft", "energy_above_hull_meV_per_atom": 11, "magnetic_order": "none"}, "notes_on_the_results": {"notes": ["In the vibration at 341 cm⁻¹, with the largest move of an atom taken as 0.1 Å, the first-order changes of length include +0.02 Å for Ge–O (1.77 Å long), +0.02 Å for Hf–O (2.03 Å long) and −0.02 to +0.05 Å for Zr–O (2.18 to 2.23 Å long, and changing most at 2.23).", "For the three strongest lines, the sites with at least 15% of the kinetic energy are: O1 (63%) and O2 (37%) in the A1 line at 341 cm⁻¹; O2 (95%) in the A1 line at 768 cm⁻¹; O1 (75%) and O2 (17%) in the E line at 566 cm⁻¹. An element's sites are numbered in the structure's order.", "Polar modes are given at their transverse frequencies, with only the Raman area that is scattered within about 15 cm⁻¹ of those. Their longitudinal and oblique waves scatter at other frequencies, up to 795 cm⁻¹, and are left out of the lines, the total and the shares."]}, "run_times": {"this_property": ["r²SCAN DFPT Γ-point phonons, permittivity and Born charges with their ground state (12 atoms, 75 k-points, further k-points of its own for the field's response): 62 s on 4 vCPUs (Intel Xeon Platinum 8488C).", "r²SCAN DFPT Raman tensors and χ⁽²⁾ with their ground state (12 atoms, 4×4×4 k-mesh, further k-points of its own for the field's response): 30 s on 16 vCPUs (AMD EPYC).", "Together these used 12 vCPU-minutes."]}}